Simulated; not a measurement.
{"formula": "AgCuAl2O4", "space_group": "P-6m2", "property": "point defect", "of": {"defect": "F on O's site", "site": ["O", "2g", 0, 0, 0.1794]}, "method": {"name": "r²SCAN supercell at one k-point, searched from several starting structures in PBEsol, corrected for its size, and set against HSE06's band edges", "program": "VASP 6.6.1, with our DFT code for the band edges and the permittivity, and pydefect 0.10.1 for the correction", "known_error": "Twenty donors' levels were 0.15 eV from measured ones on average, but the seven deeper than 0.1 eV were 0.4 off and the worst 1.4; formation energies were 0.5 eV off for Schottky and Frenkel pairs, nearly all in halides, and a like calculation of neutral oxygen vacancies was 0.8 eV off."}, "notes": ["Charges from +1 to −1 were calculated, in a supercell of 96 atoms whose images lie 9.9 Å apart. There, at one mean-value k-point, away from Γ, VASP relaxed nine defect structures with PBEsol, and then, with r²SCAN, the best at each charge that the defect held. A relaxation stops, often at its first step in the second functional, once it is predicted to gain under 4 meV more in the first or 8 meV in the second, and that gain is counted. One that runs out of steps may have up to 50 meV left. The size correction (after Kumagai and Oba) uses a static permittivity of 7.4 to 10.7 by axis. Of two sites it is on the one that is lowest at a charge of +1, by 0.17 eV in PBEsol. Its other charges were started only there, and on another site its levels may differ.", "F₂ and O₂ are taken as no richer than at 1000 K and 1 bar, and all else is at 0 K.", "Only the nearest neighbours are listed, so longer bonds may be left out.", "The remaining notes are on the crystal's structure and ground state.", "r²SCAN binds monovalent Cu in oxides too weakly against divalent Cu and the metal, by about 0.1 eV for each Cu atom in our test against measurement. So it makes Cu₂O unstable against CuO and Cu, though the real one is stable.", "r²SCAN puts Cu's and Ag's filled d levels too high, so such a compound's gap is typically 0.8 to 1.5 eV too narrow, and can close."], "caution": "Some of these results are doubtful; see the notes after them.", "structure": {"cell": {"a": 2.864, "c": 11.775}, "sites": [["Ag", "1a", 0, 0, 0], ["Cu", "1d", "1/3", "2/3", 0.5], ["Al", "2i", "2/3", "1/3", 0.2606], ["O", "2g", 0, 0, 0.1794], ["O", "2h", "1/3", "2/3", 0.3421]], "relaxed_in": "r²SCAN", "starting_structure": "a calculated one from the Open Quantum Materials Database"}, "values": {"host_band_gap_eV": 2.34, "stable_charges": [1, 0], "further_charges_may_be_stable": true, "transition_levels": [{"charges": "+1/0", "above_valence_band_eV": null, "below_conduction_band_eV": null}], "formation_energy_with_fermi_level_at_valence_band_top_eV": {"+1": 0.66, "0": null}, "formation_energy_with_fermi_level_in_mid_gap_eV": 1.83, "growth_for_these_energies": {"favours_the_defect": "most", "chemical_potentials_from_elements_at_0_K_eV": {"F": -3.06, "O": -1.32}, "in_equilibrium_with": ["the phases into which the crystal would decompose, in its place", "elemental Ag", "solid Al₂O₃ from the Materials Project", "solid AlF₃ from the Materials Project", "solid CuAlO₂ from the Materials Project"]}, "unpaired_electrons": {"+1": 0, "0": 1}}, "ground_state": {"method": "r²SCAN", "program": "our DFT code", "energy_above_hull_meV_per_atom": 27, "magnetic_order": "none"}, "notes_on_the_results": {"notes": ["Aligned by the mean electrostatic potential, HSE06's valence-band top lies 0.83 eV below r²SCAN's, and its conduction-band bottom 0.20 eV above r²SCAN's, whose gap is 1.31 eV with the supercell's settings. Unless it is said below, a deep level stays put while those edges move, so its depth changes by that edge's shift.", "It isn't known whether the defect can turn negative.", "At a charge of +1, it has 3 Al at 2.04 Å and 1 Ag at 2.22 Å, where O had 3 Al at 1.91 Å and 1 Ag at 2.11 Å. At a charge of 0 the defect has the localised electron. 26% of its orbital is on one Ag, with 7% on one O and 12% in all on two more Ag nearby. The first Ag's bond to O, of 2.07 Å, lengthens by 0.06 Å, and its bond to F, of 2.22 Å, lengthens by 0.13 Å.", "These energies put the crystal 27 meV per atom above its competing phases of other formulas, which is within the functional's error, so it is taken as level with them, which narrows the chemical potentials' range or fixes them.", "The following capture's numbers are only for information, and aren't settled, since the energy of one of its two charges isn't. At a charge of 0 the defect can capture a hole from the valence-band top, which frees 1.48 eV. The atoms then move, by 1.2 amu^½ Å in mass-weighted distance, and give 0.37 eV to phonons, so the emission peaks at 1.12 eV. Of that relaxation, 0.13 eV is the correction for the cell's size, mostly for the ions' polarisation beyond it. The motion and its forces are only those within the cell. By the forces that set off that motion, the phonons' mean energy is 69 meV, and so the Huang–Rhys factor is 5.3. That makes the band 0.37 eV wide at half its height in the cold, and 0.40 eV at 300 K. The two states' parabolas cross 0.85 eV up, which is the classical barrier to capture without light. Any error in HSE06's gap passes into these energies.", "At a charge of −1 the extra electrons spread widely from each of the search's usual starting structures that settled in PBEsol, whose conduction band lies too low. So four distorted starting structures were relaxed again at a k-point where that band lies 0.32 eV higher. The lowest structure that kept those electrons localised gave no such state back at the usual k-point, with its atoms held. A DX centre isn't ruled out.", "At a charge of 0 the electron is loosely trapped. In our tests such ones came out up to 1.1 eV deeper than in HSE06, so that charge's energy and levels aren't settled.", "These numbers aren't settled, and are only for information. With the Fermi level at the valence-band top, the formation energy came out at 2.15 eV at a charge of 0. A localised carrier's energy is from an orbital of the distorted cell without it, and moves with its band edge from r²SCAN to HSE06. Counted from the valence-band top, the runs put the level (+1/0) at 1.48 eV."]}, "run_times": {"this_property": ["Our DFT code, r²SCAN single point (8 atoms, 128 k-points): 7 s on 4 vCPUs (AMD EPYC).", "Our DFT code, HSE06 single point with band energies (8 atoms, 300 k-points, bands at 4 k-points): 55 s on 16 vCPUs (AMD EPYC).", "Our DFT code, r²SCAN single point with band energies (8 atoms, 300 k-points, bands at 4 k-points): 6 s on 4 vCPUs (AMD EPYC).", "Our DFT code, r²SCAN DFPT Γ-point phonons, permittivity and Born charges with their ground state (8 atoms, 300 k-points, further k-points of its own for the field's response): 18 s on 16 vCPUs (AMD EPYC).", "pydefect, finite-size charge corrections, 13 runs: 2 to 4 s each on 4 vCPUs (AMD EPYC), summing to 39 s.", "Its runs, timed or not, include those on the perfect crystal, and any on an element, but not those behind its hull of competing phases."]}}